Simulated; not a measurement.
{"series": "A surface atom desorbs with its end groups (the earlier steps: 3 × HBr on one cation; what leaves with it: Br₃)", "what_changes": "the surface and its site", "about": "These values are gathered from the members' own records, and the series may have further members that aren't given here. A pair of members is compared in the methods that have both. The methods disagree on it if two put it in opposite orders, each by more than any stated margin, and it's otherwise too close to tell if one is within that margin. Signs are counted likewise. A percentage is null where the mean size is within the margin. Agreement between methods doesn't show that they're right.", "quantities": [{"quantity": "the largest rise on the whole way from the reactants to the products, any desorption included, in eV", "methods_and_checks": ["Plane-wave PAW DFT on slabs in the DFT code, with no zero-point terms. A learned potential proposed the structures, r²SCAN+rVV10 converged them, and any other method is a single point on those. This sort of step hasn't been checked against measurements. Where 17 saddles from the same search were set against experiments, mostly for small molecules on silicon and metals, r²SCAN+rVV10's energy from the gas was off by 0.38 eV on average (70% of their mean size), and too low in 16. RPBE has no dispersion term, so can put a state that dispersion binds, as it does a large adsorbed molecule, far too high. The methods' agreement is therefore also counted without it."], "members": [{"member": "bare GaP(110); Ga", "note": "No saddle was found.", "r²SCAN+rVV10": 1.59, "HSE06-D3(BJ)": 1.84, "rev-vdW-DF2": 1.37, "RPBE": 0.29, "ωB97M-V": 1.51}, {"member": "bare GaSb(110); Ga", "note": "No saddle was found.", "r²SCAN+rVV10": 1.47, "HSE06-D3(BJ)": 1.8, "rev-vdW-DF2": 1.28, "RPBE": 0.34, "ωB97M-V": 1.5}, {"member": "bare In₀.₅Ga₀.₅As(110); Ga", "note": "No saddle was found. Its own record lists a doubt.", "r²SCAN+rVV10": 1.71, "HSE06-D3(BJ)": 1.98, "rev-vdW-DF2": 1.42, "RPBE": 0.44, "ωB97M-V": 1.67}, {"member": "bare bixbyite Y₂O₃(111); Y", "note": "No path was found."}, {"member": "bare hexagonal La₂O₃(0001); La", "note": "No saddle was found, and the barrier is unknown."}], "agreement": {"margin": 0.03, "all methods but RPBE": {"on_each_member's_sign": {"agree": 3, "disagree": 0}, "on_each_pair's_order": {"agree": 2, "disagree": 0, "too_close_to_tell": 1}}, "all methods": {"on_each_member's_sign": {"agree": 3, "disagree": 0}, "on_each_pair's_order": {"agree": 2, "disagree": 1}}, "HSE06-D3(BJ) against r²SCAN+rVV10": {"on_each_member's_sign": {"agree": 3, "disagree": 0}, "on_each_pair's_order": {"agree": 3, "disagree": 0}, "mean_difference": 0.283, "mean_absolute_difference_as_percent_of_the_mean_size": 17.8, "mean_absolute_difference_in_changes_between_members_as_percent_of_their_mean_size": 33.3}, "rev-vdW-DF2 against r²SCAN+rVV10": {"on_each_member's_sign": {"agree": 3, "disagree": 0}, "on_each_pair's_order": {"agree": 3, "disagree": 0}, "mean_difference": -0.233, "mean_absolute_difference_as_percent_of_the_mean_size": 14.7, "mean_absolute_difference_in_changes_between_members_as_percent_of_their_mean_size": 41.7}, "ωB97M-V against r²SCAN+rVV10": {"on_each_member's_sign": {"agree": 3, "disagree": 0}, "on_each_pair's_order": {"agree": 2, "disagree": 0, "too_close_to_tell": 1}, "mean_difference": -0.03, "mean_absolute_difference_as_percent_of_the_mean_size": 3.1, "mean_absolute_difference_in_changes_between_members_as_percent_of_their_mean_size": 45.8}, "RPBE against r²SCAN+rVV10": {"on_each_member's_sign": {"agree": 3, "disagree": 0}, "on_each_pair's_order": {"agree": 2, "disagree": 1}, "mean_difference": -1.23, "mean_absolute_difference_as_percent_of_the_mean_size": 77.6, "mean_absolute_difference_in_changes_between_members_as_percent_of_their_mean_size": 70.8}}}, {"quantity": "the reaction energy, in eV", "methods_and_checks": ["Plane-wave PAW DFT on slabs in the DFT code, with no zero-point terms. A learned potential proposed the structures, r²SCAN+rVV10 converged them, and any other method is a single point on those. This sort of step hasn't been checked against measurements. Where 17 saddles from the same search were set against experiments, mostly for small molecules on silicon and metals, r²SCAN+rVV10's energy from the gas was off by 0.38 eV on average (70% of their mean size), and too low in 16. RPBE has no dispersion term, so can put a state that dispersion binds, as it does a large adsorbed molecule, far too high. The methods' agreement is therefore also counted without it."], "members": [{"member": "bare GaP(110); Ga", "r²SCAN+rVV10": 1.59, "HSE06-D3(BJ)": 1.84, "rev-vdW-DF2": 1.37, "RPBE": 0.29, "ωB97M-V": 1.51}, {"member": "bare GaSb(110); Ga", "r²SCAN+rVV10": 1.47, "HSE06-D3(BJ)": 1.8, "rev-vdW-DF2": 1.28, "RPBE": 0.34, "ωB97M-V": 1.5}, {"member": "bare In₀.₅Ga₀.₅As(110); Ga", "note": "Its own record lists a doubt.", "r²SCAN+rVV10": 1.71, "HSE06-D3(BJ)": 1.98, "rev-vdW-DF2": 1.42, "RPBE": 0.44, "ωB97M-V": 1.67}, {"member": "bare bixbyite Y₂O₃(111); Y", "note": "It's to the lowest product found. The first search's product gives +5.87 eV in r²SCAN+rVV10. In the lowest product the surface's protons have also moved (H126 from O83 to O85). ", "r²SCAN+rVV10": 5.65, "HSE06-D3(BJ)": 5.98, "rev-vdW-DF2": 4.98, "RPBE": 2.92, "ωB97M-V": 5.9}, {"member": "bare hexagonal La₂O₃(0001); La", "note": "Its own record lists a doubt. This value counts from a form of the surface 0.26 eV below the prepared one in r²SCAN+rVV10. ", "r²SCAN+rVV10": 5.33, "HSE06-D3(BJ)": 5.9, "rev-vdW-DF2": 4.66, "RPBE": 2.24, "ωB97M-V": 5.64}], "agreement": {"margin": 0.03, "all methods but RPBE": {"on_each_member's_sign": {"agree": 5, "disagree": 0}, "on_each_pair's_order": {"agree": 9, "disagree": 0, "too_close_to_tell": 1}}, "all methods": {"on_each_member's_sign": {"agree": 5, "disagree": 0}, "on_each_pair's_order": {"agree": 9, "disagree": 1}}, "HSE06-D3(BJ) against r²SCAN+rVV10": {"on_each_member's_sign": {"agree": 5, "disagree": 0}, "on_each_pair's_order": {"agree": 10, "disagree": 0}, "mean_difference": 0.35, "mean_absolute_difference_as_percent_of_the_mean_size": 11.1, "mean_absolute_difference_in_changes_between_members_as_percent_of_their_mean_size": 5.8}, "rev-vdW-DF2 against r²SCAN+rVV10": {"on_each_member's_sign": {"agree": 5, "disagree": 0}, "on_each_pair's_order": {"agree": 10, "disagree": 0}, "mean_difference": -0.408, "mean_absolute_difference_as_percent_of_the_mean_size": 13.0, "mean_absolute_difference_in_changes_between_members_as_percent_of_their_mean_size": 11.7}, "ωB97M-V against r²SCAN+rVV10": {"on_each_member's_sign": {"agree": 5, "disagree": 0}, "on_each_pair's_order": {"agree": 9, "disagree": 0, "too_close_to_tell": 1}, "mean_difference": 0.094, "mean_absolute_difference_as_percent_of_the_mean_size": 4.5, "mean_absolute_difference_in_changes_between_members_as_percent_of_their_mean_size": 8.8}, "RPBE against r²SCAN+rVV10": {"on_each_member's_sign": {"agree": 5, "disagree": 0}, "on_each_pair's_order": {"agree": 9, "disagree": 1}, "mean_difference": -1.9, "mean_absolute_difference_as_percent_of_the_mean_size": 60.4, "mean_absolute_difference_in_changes_between_members_as_percent_of_their_mean_size": 44.5}}}]}